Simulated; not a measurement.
{"formula": "CuPN2", "space_group": "I-42d", "property": "point defect", "of": {"defect": "Si on N's site"}, "method": {"name": "HSE06 supercell at one k-point, with the atoms held where r²SCAN left them after a search in PBEsol, and corrected for its size", "program": "VASP 6.6.1, with our DFT code for the band gap and the permittivities, and pydefect 0.10.1 for the correction", "known_error": "Only two deep acceptors' levels were checked, which were 0.06 and 0.13 eV deeper than measured."}, "notes": ["Charges from +3 to −1 were calculated, in a supercell of 96 atoms whose images lie 9.9 Å apart. There, at one mean-value k-point, away from Γ, VASP relaxed twelve defect structures with PBEsol, and then, with r²SCAN, the best at each charge that the defect held. A relaxation stops, often at its first step in the second functional, once it is predicted to gain under 4 meV more in the first or 8 meV in the second, and that gain is counted. One that runs out of steps may have up to 50 meV left. The size correction (after Kumagai and Oba) uses a static permittivity of 10.3 to 10.4 by axis.", "Only the nearest neighbours are listed, so longer bonds may be left out.", "The remaining notes are on the crystal's structure and ground state.", "The gap in r²SCAN is typically 20 to 30% too narrow, by our tests."], "caution": "Some of these results are doubtful; see the notes after them.", "values": {"host_band_gap_eV": 3.29, "stable_charges": null, "transition_levels": [{"charges": "+1/-1", "above_valence_band_eV": null, "below_conduction_band_eV": null}]}, "structure": {"cell": {"a": 4.461, "c": 7.692}, "sites": [["Cu", "4a", 0, 0, 0], ["P", "4b", 0, 0, 0.5], ["N", "8d", 0.3341, 0.25, 0.125]], "relaxed_in": "r²SCAN", "starting_structure": "a calculated one from the Materials Project"}, "ground_state": {"method": "r²SCAN", "program": "our DFT code", "energy_above_hull_meV_per_atom": 16, "magnetic_order": "none"}, "notes_on_the_results": {"notes": ["VASP then ran HSE06 on three of the defect's structures and on the perfect cell, with the atoms held. Those are the states that were stable in r²SCAN or might become so, and the hybrid hasn't tested any other charge. The valence-band top is the perfect cell's highest level, moved by r²SCAN's step from its k-point to the true top, and the gap of 3.3 eV is HSE06's by our DFT code.", "A charge of +2 isn't counted, since its last carriers may belong to the host, and stay near the defect only in so small a cell. But it may be a real state of the defect.", "As the Fermi level rises through the gap, the defect's charge seems to go from +2 to +1, then −1. (+2/+1) isn't settled, and came out 0.14 eV above the valence-band top and 3.15 eV below the conduction-band bottom. (+1/−1) isn't settled: at a charge of 0, the search for a trapped hole found only one that has at most a quarter of its orbital on any one atom, and whose depth this method can't give. Such a carrier can still be a small polaron that one atom shares with its neighbours. By r²SCAN or r²SCAN+rVV10, with the self-interaction taken out, most that we examined had over two thirds of their orbital on seven atoms. Whatever that state's energy, the charges +1 and −1 cross 1.40 eV above the valence-band top and 1.89 eV below the conduction-band bottom, so the acceptor level is at least that deep. The charge of +1 may not be stable at all, since the state at a charge of 0 may lie lower.", "Counting from the valence-band top, the study from r²SCAN's energies, in the same gap, has (+1/−1) at 1.79 eV.", "At a charge of −1, it has 2 P at 2.06 Å and 2 Cu at 2.12 Å, where N had 2 P at 1.65 Å and 2 Cu at 2.09 Å, and lies 0.5 Å off the site. At a charge of +1, it has 2 P at 2.10 Å and 2 Cu at 2.15 Å, where N had 2 P at 1.65 Å and 2 Cu at 2.09 Å, and lies 0.5 Å off the site. At a charge of +2, with one unpaired electron and 55% of the atoms' spin on two Cu, one Si and one N, it has 2 P at 2.13 Å and 2 Cu at 2.15 Å, where N had 2 P at 1.65 Å and 2 Cu at 2.09 Å, and lies 0.5 Å off the site.", "At a charge of +1, HSE06 leaves a force of 0.8 eV/Å, net of any in the perfect cell, on an atom, so that state might gain up to some tenths of an eV by relaxing.", "That near the valence-band top, and at so high a charge, (+2/+1) may not lie in the gap at all, given the error of the correction for the cell's size.", "HSE06 often makes so wide a gap too narrow, by a few tenths of an eV or, in the widest, by over 2 eV, so levels may lie further from one edge or both than is given, and one just inside the true gap may be missed."]}, "run_times": {"this_property": ["Our DFT code, r²SCAN single point (8 atoms, 5×5×5 k-mesh): 5 s on 4 vCPUs (AMD EPYC).", "Our DFT code, HSE06 single point with band energies (8 atoms, 5×5×5 k-mesh, bands at 2 k-points): 12 s on 16 vCPUs (AMD EPYC).", "Our DFT code, r²SCAN single point with band energies (8 atoms, 245 k-points, bands at 4 k-points): 7 s on 4 vCPUs (AMD EPYC).", "Our DFT code, r²SCAN DFPT Γ-point phonons, permittivity and Born charges with their ground state (8 atoms, 200 k-points, further k-points of its own for the field's response): 14 s on 16 vCPUs (AMD EPYC).", "pydefect, finite-size charge corrections, 23 runs: 2 to 6 s each on 4 vCPUs (AMD EPYC), summing to 70 s.", "Its runs, timed or not, include those on the perfect crystal, and the semilocal search for the defect's structures."]}}